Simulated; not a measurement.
{"material": "amorphous SiO₂/largely crystalline HfO₂ with an oxide layer of 75% Dy and 25% Ti", "family": "dipole layers between amorphous silica and largely crystalline hafnia", "design": {"dopant": "Dy", "codopant": "Ti", "share": 25}, "added_cations_1e14_per_cm2": {"Dy": 5.44, "Ti": 1.81}, "method": "Learned potentials made this structure. NEP89 quenched the two films, and PET-MAD relaxed them, and then, with every mass set to 25 u, melted the middle of the stack at 5000 K, held it at 3200 K for 4.5 ps, cooled it to 1400 K in 9 ps and then to 100 K, and relaxed it. r²SCAN in our DFT code at 500 eV (PAW, Γ point, dipole correction) then relaxed it for up to 12 steps, towards 0.12 eV/Å. Atoms tagged 0 stayed where the potentials put them, and those tagged 2 moved as one body. The undoped stacks' and crystalline oxides' values were calculated beforehand in our DFT code, with the same PAW files. A threshold shift is the vacuum step of a blank, which is the same stack with a layer of HfO₂, less this stack's. The learned potential is poor for open 4f shells, so it melted Y in place of Dy, and only the DFT relaxation tells the two apart. There Dy is trivalent, with its 4f electrons held in the core, so their levels are left out of the gap.", "check_against_measurements": "This method missed its check: for six elements, differences between mean shifts were 0.32 V off, where 0.25 was allowed and predicting no change gives 0.44. That supports a large change's direction, and not its size. The other quantities are unchecked. Measured with Dy alone, in other stacks: about −0.25 V from a 1 nm cap, of which an unknown share reached the interface (Van Elshocht et al., Journal of Vacuum Science and Technology B 27, 209, 2009). Measured with Ti alone, in other stacks: about +0.25 V for 1 nm of its oxide (Maeng et al., Applied Physics Letters 96, 082905, 2010).", "limits": "There is no silicon channel, gate metal or fixed charge, and the layer was put at the interface by hand. The potentials have no explicit long-range electrostatics. PET-MAD's energies favour large dipoles more than r²SCAN's do, so it probably exaggerates differences between layers. The slab's free faces can set its gap. The melt's height is fixed by an assumed volume for each oxide, which the added thickness mostly repeats.", "note": "This is one small glass. Its step scatters from glass to glass by 0.6 to 1.2 V, depending on the layer, so only the mean of many is a prediction. A state's shares are as our DFT code divides it among the atoms, and another division would give other shares.", "caution": "Some of these results are doubtful; see the notes after them.", "zero_of_the_shifts": "The blank only adds HfO₂ to HfO₂, which should shift nothing, yet its vacuum step lies 0.26 ± 0.05 V from that of the stack with no layer, for an unknown cause. So the zero of these shifts is unsure by about that much, and those from the blank were mostly more negative than the measured ones. This layer's mean shift is negative from the blank and positive from the stack with no layer, so the calculation doesn't show which way it moves a threshold.", "threshold_shift_of_all_cells_V": {"mean": -0.188, "standard_error": 0.069, "cells": 127, "mean_from_the_stack_with_no_layer": 0.077}, "r2SCAN": {"vacuum_step_hafnia_less_silica_eV": -0.37, "slab_gap_eV": 3.173, "highest_filled_state_shares": {"Si": 0.0, "O": 0.95, "Hf": 0.05, "Dy": 0.01, "Ti": 0.0}, "lowest_empty_state_shares": {"Si": 0.01, "O": 0.24, "Hf": 0.02, "Dy": 0.04, "Ti": 0.69}, "threshold_shift_V": -1.425, "largest_force_left_eV_per_angstrom": 0.111, "dopants": {"Dy": {"effective_coordination_number": 5.21, "oxygen_bond_angstrom": 2.266, "share_of_its_oxygens_on_Si": 0.35, "share_of_its_oxygens_on_Hf": 0.62}, "Ti": {"effective_coordination_number": 4.03, "oxygen_bond_angstrom": 1.85, "share_of_its_oxygens_on_Si": 0.44, "share_of_its_oxygens_on_Hf": 0.22}}, "Si_O_Si_bridges": 43, "oxygens_on_one_Si": 10, "O_O_bonds": 0}, "structure_from_the_learned_potentials": {"cell_angstrom": [10.5, 10.5, 29.0], "elements": "Si O O Si O O Si O O O O O O O O O O O Si Si O Si O O O O Si Si O O Si O O Si Si O Si O Si Si O O O O Si Si O O O O O O O Si Si O O O Si Si Si O O Si O O O Si O O O Si O O O O Hf O O O O Hf O O O O Hf O O O O O O Hf O Hf O O Hf O O O O Hf Hf Hf Hf Hf O Hf Hf Hf Hf O Hf Hf Hf O Hf O O O O Hf O Hf O O O O O O O O O O Hf O O Hf O Hf O O Dy Dy O Dy Dy O O O Dy O O O O O O Ti O Dy O Ti O", "tags": "001001101000110110010000100110111011001001111000011011011100100101110101111211211112112222121222212212221121211121221122111221112212122211222112111111111111111111111", "positions_angstrom": [[9.808, 4.388, 6.029], [6.827, 3.411, 7.823], [0.24, 5.605, 13.706], [0.954, 9.727, 6.477], [6.502, 7.398, 5.481], [5.16, 6.841, 9.759], [2.953, 4.475, 9.199], [2.878, 5.903, 8.385], [7.969, 7.218, 9.861], [0.759, 0.532, 5.491], [5.803, 4.938, 6.033], [9.678, 7.114, 7.485], [6.808, 6.46, 11.907], [4.916, 0.159, 11.137], [9.866, 4.404, 7.644], [3.118, 8.187, 9.6], [9.985, 1.287, 11.828], [4.779, 7.23, 7.318], [6.358, 0.833, 6.465], [4.724, 2.346, 13.76], [8.28, 4.0, 5.635], [10.03, 7.358, 5.921], [0.396, 3.266, 5.537], [7.738, 0.859, 7.363], [6.491, 4.708, 10.033], [0.888, 8.255, 5.796], [6.811, 3.658, 6.227], [8.978, 0.219, 11.16], [2.355, 9.913, 11.277], [4.859, 0.7, 7.181], [10.46, 4.346, 9.167], [3.868, 8.099, 12.418], [5.759, 2.317, 12.513], [3.263, 0.778, 7.615], [5.878, 3.522, 9.111], [8.965, 3.032, 15.577], [3.914, 7.117, 8.661], [10.159, 9.804, 7.499], [6.07, 1.306, 11.294], [6.037, 6.415, 6.676], [4.265, 3.652, 8.642], [10.35, 5.697, 10.023], [6.081, 2.143, 9.925], [1.52, 3.802, 8.984], [6.579, 6.308, 10.313], [0.844, 1.93, 6.342], [7.196, 6.24, 7.835], [6.655, 10.052, 5.484], [10.175, 5.834, 5.355], [3.147, 4.558, 10.881], [9.762, 3.212, 10.138], [2.39, 1.992, 6.905], [1.623, 7.32, 11.741], [3.379, 0.525, 10.737], [7.415, 8.677, 5.878], [9.202, 9.221, 11.751], [9.126, 3.65, 12.759], [3.198, 0.832, 9.191], [9.21, 0.554, 8.01], [8.287, 7.394, 8.253], [2.688, 3.358, 11.921], [6.299, 2.237, 5.62], [8.869, 8.301, 5.234], [2.775, 8.339, 11.226], [10.222, 1.77, 7.541], [7.723, 5.641, 14.179], [4.072, 0.874, 14.04], [6.543, 6.563, 13.528], [7.6, 8.695, 7.52], [9.037, 0.293, 9.569], [2.43, 9.941, 7.145], [10.09, 2.91, 11.711], [4.706, 5.363, 18.074], [9.489, 7.777, 18.917], [7.572, 2.561, 17.766], [6.218, 9.102, 23.755], [2.394, 8.495, 17.204], [9.747, 5.284, 16.169], [2.72, 9.105, 23.757], [9.821, 5.572, 20.14], [4.324, 0.314, 18.149], [9.363, 3.779, 17.531], [2.556, 7.415, 15.164], [4.465, 6.7, 21.753], [2.777, 2.985, 19.554], [6.514, 7.846, 19.16], [4.463, 2.702, 23.329], [9.716, 6.664, 23.714], [0.967, 9.424, 21.944], [2.717, 3.85, 23.766], [1.106, 3.408, 12.115], [6.214, 1.409, 23.7], [9.458, 2.7, 19.505], [2.717, 0.039, 22.223], [0.959, 1.454, 21.744], [6.219, 0.04, 22.227], [4.463, 1.449, 21.743], [2.682, 2.641, 16.161], [9.718, 0.044, 22.23], [9.718, 9.107, 23.762], [0.732, 0.801, 18.072], [4.468, 9.422, 21.938], [7.967, 1.453, 21.748], [4.468, 7.956, 23.333], [0.97, 1.978, 19.596], [7.936, 1.41, 19.594], [0.964, 2.702, 23.334], [4.02, 1.305, 16.323], [6.212, 3.85, 23.757], [0.912, 6.765, 19.511], [8.071, 6.563, 19.615], [6.187, 3.982, 18.534], [7.97, 7.956, 23.334], [2.642, 0.523, 20.205], [6.215, 5.29, 22.233], [2.715, 5.291, 22.239], [4.622, 6.703, 19.517], [6.702, 8.209, 13.834], [0.967, 7.958, 23.339], [9.715, 1.411, 23.704], [1.628, 6.488, 17.579], [1.418, 8.67, 19.051], [4.738, 2.738, 17.815], [9.717, 5.294, 22.24], [7.97, 6.702, 21.752], [10.108, 9.688, 18.335], [6.214, 2.687, 20.005], [3.17, 9.9, 16.0], [7.968, 4.176, 21.947], [7.971, 9.425, 21.941], [4.216, 8.182, 18.171], [2.717, 6.663, 23.71], [6.219, 5.452, 20.13], [2.713, 1.408, 23.695], [0.966, 4.177, 21.952], [6.22, 6.66, 23.704], [5.934, 9.575, 18.196], [7.922, 5.118, 18.189], [4.462, 4.173, 21.942], [7.965, 2.704, 23.334], [9.714, 3.853, 23.766], [4.274, 1.619, 19.679], [2.744, 5.928, 20.014], [0.963, 6.705, 21.756], [10.046, 6.804, 11.844], [0.301, 7.01, 15.535], [5.063, 6.215, 14.008], [2.997, 6.245, 13.44], [2.78, 4.18, 17.67], [5.887, 10.17, 16.162], [8.03, 10.43, 17.957], [0.422, 8.896, 16.633], [4.488, 9.187, 14.423], [9.616, 0.16, 20.128], [5.528, 2.504, 15.168], [0.734, 3.672, 18.146], [9.534, 7.914, 13.952], [3.085, 1.921, 11.424], [7.442, 0.536, 11.628], [9.207, 4.553, 14.436], [6.177, 0.11, 19.978], [7.479, 1.307, 15.904], [3.576, 3.56, 13.308], [8.361, 9.133, 13.528], [8.486, 0.052, 14.49]]}, "structure_after_r2SCAN": {"cell_angstrom": [10.5, 10.5, 29.0], "elements": "Si O O Si O O Si O O O O O O O O O O O Si Si O Si O O O O Si Si O O Si O O Si Si O Si O Si Si O O O O Si Si O O O O O O O Si Si O O O Si Si Si O O Si O O O Si O O O Si O O O O Hf O O O O Hf O O O O Hf O O O O O O Hf O Hf O O Hf O O O O Hf Hf Hf Hf Hf O Hf Hf Hf Hf O Hf Hf Hf O Hf O O O O Hf O Hf O O O O O O O O O O Hf O O Hf O Hf O O Dy Dy O Dy Dy O O O Dy O O O O O O Ti O Dy O Ti O", "tags": "001001101000110110010000100110111011001001111000011011011100100101110101111211211112112222121222212212221121211121221122111221112212122211222112111111111111111111111", "positions_angstrom": [[9.808, 4.388, 6.029], [6.827, 3.411, 7.823], [0.159, 5.793, 13.583], [0.954, 9.727, 6.477], [6.502, 7.398, 5.481], [5.139, 6.86, 9.754], [2.932, 4.473, 9.162], [2.878, 5.903, 8.385], [7.963, 7.213, 9.858], [0.759, 0.532, 5.491], [5.803, 4.938, 6.033], [9.678, 7.114, 7.485], [6.741, 6.556, 11.884], [4.798, 0.232, 11.201], [9.866, 4.404, 7.644], [3.091, 8.227, 9.524], [9.81, 1.397, 11.877], [4.779, 7.23, 7.318], [6.358, 0.833, 6.465], [4.594, 2.528, 13.607], [8.28, 4.0, 5.635], [10.03, 7.358, 5.921], [0.396, 3.266, 5.537], [7.738, 0.859, 7.363], [6.464, 4.716, 10.038], [0.888, 8.255, 5.796], [6.811, 3.658, 6.227], [8.903, 0.269, 11.163], [2.224, 9.987, 11.185], [4.859, 0.7, 7.181], [10.457, 4.35, 9.151], [3.71, 8.171, 12.318], [5.707, 2.423, 12.432], [3.263, 0.778, 7.615], [5.87, 3.527, 9.105], [8.716, 3.215, 15.388], [3.914, 7.117, 8.661], [10.159, 9.804, 7.499], [5.991, 1.341, 11.269], [6.037, 6.415, 6.676], [4.265, 3.652, 8.642], [10.323, 5.695, 9.994], [6.056, 2.124, 9.875], [1.507, 3.787, 8.929], [6.55, 6.318, 10.309], [0.844, 1.93, 6.342], [7.196, 6.24, 7.835], [6.655, 10.052, 5.484], [10.175, 5.834, 5.355], [3.048, 4.641, 10.815], [9.732, 3.196, 10.058], [2.39, 1.992, 6.905], [1.455, 7.433, 11.594], [3.282, 0.601, 10.734], [7.415, 8.677, 5.878], [9.117, 9.27, 11.716], [8.987, 3.891, 12.569], [3.222, 0.849, 9.175], [9.21, 0.554, 8.01], [8.287, 7.394, 8.253], [2.551, 3.456, 11.844], [6.299, 2.237, 5.62], [8.869, 8.301, 5.234], [2.646, 8.41, 11.118], [10.222, 1.77, 7.541], [7.452, 5.689, 14.152], [3.863, 1.098, 13.858], [6.292, 6.617, 13.477], [7.6, 8.695, 7.52], [9.03, 0.333, 9.572], [2.43, 9.941, 7.145], [9.967, 3.01, 11.66], [4.341, 5.717, 17.766], [9.095, 8.084, 18.584], [7.191, 2.852, 17.496], [5.835, 9.458, 23.451], [2.022, 8.873, 16.991], [9.523, 5.496, 15.973], [2.337, 9.46, 23.453], [9.442, 5.895, 19.827], [3.98, 0.657, 17.87], [9.005, 4.043, 17.337], [2.366, 7.728, 14.969], [4.081, 7.055, 21.449], [2.408, 3.326, 19.298], [6.138, 8.152, 18.863], [4.08, 3.057, 23.025], [9.333, 7.019, 23.41], [0.583, 9.78, 21.64], [2.333, 4.206, 23.462], [0.981, 3.491, 12.077], [5.831, 1.764, 23.396], [9.078, 3.021, 19.248], [2.334, 0.395, 21.919], [0.576, 1.809, 21.44], [5.835, 0.395, 21.923], [4.079, 1.804, 21.439], [2.333, 3.007, 15.867], [9.334, 0.399, 21.926], [9.335, 9.462, 23.458], [0.336, 1.117, 17.76], [4.084, 9.778, 21.634], [7.584, 1.808, 21.444], [4.085, 8.311, 23.029], [0.613, 2.282, 19.308], [7.546, 1.736, 19.314], [0.581, 3.057, 23.03], [3.633, 1.645, 16.074], [5.828, 4.206, 23.452], [0.526, 7.103, 19.253], [7.691, 6.872, 19.307], [5.81, 4.312, 18.223], [7.586, 8.311, 23.03], [2.261, 0.861, 19.882], [5.832, 5.646, 21.929], [2.332, 5.646, 21.935], [4.246, 7.02, 19.231], [6.369, 8.262, 13.786], [0.584, 8.313, 23.035], [9.331, 1.767, 23.4], [1.29, 6.829, 17.33], [1.003, 9.012, 18.804], [4.327, 3.093, 17.552], [9.333, 5.649, 21.936], [7.587, 7.057, 21.448], [9.71, 10.002, 18.031], [5.837, 3.037, 19.711], [2.763, 10.26, 15.768], [7.584, 4.531, 21.643], [7.587, 9.78, 21.637], [3.828, 8.541, 17.953], [2.334, 7.018, 23.406], [5.844, 5.776, 19.821], [2.329, 1.764, 23.391], [0.582, 4.533, 21.648], [5.836, 7.016, 23.4], [5.548, 9.873, 17.943], [7.554, 5.428, 17.877], [4.079, 4.528, 21.638], [7.582, 3.06, 23.03], [9.331, 4.208, 23.462], [3.901, 1.972, 19.392], [2.362, 6.244, 19.718], [0.579, 7.06, 21.452], [9.881, 6.891, 11.759], [0.082, 7.234, 15.354], [4.821, 6.149, 13.837], [2.758, 6.383, 13.335], [2.417, 4.518, 17.438], [5.538, 10.353, 15.914], [7.656, 10.743, 17.657], [0.071, 9.189, 16.349], [4.144, 9.399, 14.319], [9.231, 0.478, 19.817], [5.312, 2.709, 15.041], [0.385, 3.962, 17.916], [9.134, 7.912, 13.842], [2.946, 2.03, 11.313], [7.33, 0.511, 11.592], [9.011, 4.72, 14.314], [5.816, 0.445, 19.695], [7.189, 1.478, 15.707], [3.462, 3.7, 13.179], [8.024, 9.181, 13.402], [8.188, 0.07, 14.396]]}, "notes_on_the_results": {"known_limit": "Where our DFT code holds a lanthanide's 4f shell in the core, it uses pslibrary's PAW files with an added f projector. That projector was set by agreement with VASP, so a repeat in VASP isn't wholly independent. "}, "run_times": ["melt and quench of 2 cells with the learned potential PET-MAD, 64 runs (165 atoms): 1,990 to 5,839 s each on 4 vCPUs (AMD EPYC, Intel Xeon).", "r²SCAN relaxation in our DFT code, 128 runs (165 atoms): 114 to 1,464 s each on 16 vCPUs (AMD EPYC, Intel Xeon).", "HSE06 single point in our DFT code, 4 runs (165 atoms): 517 to 882 s each on 16 vCPUs (AMD EPYC)."]}